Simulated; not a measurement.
{"material": "Hf₂Ni on GaN(0001)", "family": "contacts to nitride semiconductors", "design": {"semiconductor": "GaN", "face": "(0001)", "contact": "Hf2Ni"}, "name": "Hf₂Ni on GaN(0001)", "semiconductor": "GaN", "semiconductor_face": "(0001)", "contact": "Hf2Ni", "contact_structure": "relaxed from COD 1524523", "contact_space_group": "I4/mcm", "spin": "none, so any magnetic order is left out", "terminating_element": null, "segregated_element": null, "method": "Periodic cells of alternating semiconductor and contact, each with two interfaces and its own orientation of the contact, which takes the strain. The learned potential PET-MAD chose each cell's endings and arrangement. Our DFT code then relaxed all but the semiconductor's middle in r²SCAN (PAW, 480 eV). A barrier joins r²SCAN's Fermi level to the bulk's HSE06 band edges through the electrostatic potential in that middle, with spin–orbit coupling in the valence edge. It is the named face's, and the interface energy is the mean of that face's and the opposite one's. The interface energy is against the bulk semiconductor and the strained contact, whose strain energy is the learned potential's, at the chemical potentials given, which are in the middle of any range that is left free, and against the pure element for any added atoms. That with no reservoir has each cell at the potentials that favour it least, of those that the two crystals allow. A relaxation has settled once its forces are under 0.12 eV/Å and the next step promises under 0.03 eV, or once they are under 0.35 eV/Å and two steps have gained under 0.03 eV.", "check_against_measurements": {"summary": "This method failed its comparison with measurements on such contacts. Against published electron barriers of 13 contacts on GaN and AlN, it was 1.16 eV off (root mean square), though studies of n-type and p-type layers differ by more than that among themselves. Within one study, the difference between two contacts was 1.00 eV off, which is worse than the 0.42 eV of predicting none. AlGaN₂, BN, most compounds and interface energies are unchecked. That comparison came before the search was made to favour stoichiometric faces, and a rerun of most of its cases was still worse than predicting none. The calculated gaps of GaN and AlN are 3.15 and 5.61 eV, against a measured 3.43 (Liu et al., MRS Proceedings) and 6.02 (Physical Review B 82, 075208, 2010). So these values are this method's, and aren't known to be a real contact's.", "properties": {}}, "notes": ["on this polar face the barrier is rough, as the potential's slope in the semiconductor's middle is followed in a straight line to the face", "every interface is clean and at 0 K; the search lets the outer 3 to 4 Å of each crystal mix, which for a reactive metal can take up most or all of the contact, as that may be only 11 Å thick", "the search is short and can miss the lowest arrangement, and the barriers have no image lowering or band bending", "the k-mesh is shifted to leave out the zone's centre, so states at a band's very edge aren't sampled; a negative barrier means that the Fermi level lies in the band, and its size is rough", "VASP supplied the band edges' small steps from the k-mesh to the true extrema, and the spin–orbit shift", "in choosing the cells, any more or less N than a stoichiometric face has was priced at whichever end of the semiconductor's range of chemical potentials favours it least", "the search could add or remove outer atoms, so the element that meets the contact needn't be the one that usually ends this face"], "caution": "Some of these results are doubtful; see the notes after them.", "electron_barrier_eV": 0.67, "hole_barrier_eV": 2.48, "hse06_band_gap_eV": 3.15, "interface_energy_J_per_m2": -2.58, "interface_energy_with_no_reservoir_J_per_m2": -1.54, "values_are": "means over the cells", "cells_without_a_result": 0, "barrier_standard_error_eV": 1.05, "barrier_standard_error_is": "from these cells' scatter", "chemical_potentials_against_the_elements_eV": {"Ga": -0.65, "N": -0.65, "Hf": -0.24, "Ni": -0.48}, "cells": [{"contact_face": "(110)", "contact_strains_percent": [6.1, 5.5], "area_angstrom2": 26.4, "formula": "Ga23Hf17N27Ni6", "electron_barrier_eV": 1.72, "hole_barrier_eV": 1.43, "interface_energy_J_per_m2": -3.25, "rough_electron_barrier_at_the_opposite_face_eV": 0.61, "depth_of_the_deepest_atom_whose_bonding_differs_from_the_bulks_angstrom": 5.2, "k_mesh": [6, 6, 1], "largest_force_eV_per_angstrom": 0.307, "relaxation_settled": false, "thickest_mixed_layer_angstrom": 3.4, "contact_atoms": 23, "contact_atoms_over_3.6_angstrom_from_the_semiconductors": 9, "structure_from_the_learned_potential": {"lattice_angstrom": [[0.0, 5.523, 0.0], [-4.783, -2.761, 0.0], [0.789, 2.146, 38.279]], "species": ["Hf", "Ni", "Ni", "Hf", "N", "Hf", "Hf", "N", "N", "Hf", "Ga", "Ga", "N", "N", "N", "Ga", "Ga", "Ga", "N", "N", "N", "Ga", "Ga", "Ga", "N", "N", "N", "Ga", "Ga", "Ga", "N", "N", "N", "Ga", "Ga", "Ga", "N", "N", "N", "Ga", "Ga", "Ga", "N", "N", "N", "Ga", "Ga", "Ga", "Ga", "Ga", "Ga", "N", "N", "N", "Hf", "Hf", "N", "N", "N", "Hf", "Hf", "Hf", "Ni", "Ni", "Hf", "Hf", "Hf", "Hf", "Ni", "Ni", "Hf", "Hf", "Hf"], "cartesian_positions_angstrom": [[-0.966, 1.652, -15.654], [-3.305, 3.077, -14.952], [-3.314, 0.317, -14.915], [-1.022, 4.42, -13.833], [-4.161, 0.649, -13.164], [-2.479, 1.679, -12.635], [-4.057, -1.239, -12.521], [-0.949, 0.39, -12.354], [-2.134, 3.646, -12.109], [-1.38, 4.789, -10.558], [-3.318, 1.597, -9.967], [-4.748, -0.804, -9.879], [-1.592, -0.91, -8.279], [-3.189, 1.83, -8.04], [-4.774, -0.915, -7.974], [-1.609, 2.808, -7.474], [-0.025, -0.025, -7.458], [-3.135, -0.016, -7.438], [-3.171, -0.005, -5.498], [-0.008, -0.009, -5.511], [-1.598, 2.779, -5.52], [-0.002, 1.843, -4.879], [-1.589, -0.922, -4.848], [-3.185, 1.844, -4.87], [0.0, 1.841, -2.917], [-1.594, -0.92, -2.917], [-3.188, 1.841, -2.917], [-3.188, 0.0, -2.277], [0.0, 0.0, -2.277], [-1.594, 2.761, -2.277], [-3.188, 0.0, -0.32], [0.0, 0.0, -0.32], [-1.594, 2.761, -0.32], [0.0, 1.841, 0.32], [-1.594, -0.92, 0.32], [-3.188, 1.841, 0.32], [0.0, 1.841, 2.277], [-1.594, -0.92, 2.277], [-3.188, 1.841, 2.277], [-3.188, 0.0, 2.917], [0.0, 0.0, 2.917], [-1.594, 2.761, 2.917], [-3.192, -0.002, 4.857], [-0.003, -0.001, 4.886], [-1.597, 2.759, 4.886], [0.009, 1.847, 5.537], [-1.607, -0.916, 5.535], [-3.192, 1.826, 5.534], [-1.692, -0.862, 8.041], [-3.172, 1.732, 8.041], [-4.679, -0.888, 8.045], [-1.478, 0.989, 9.057], [-0.124, 3.751, 9.066], [-3.191, 3.542, 9.056], [-1.56, 2.77, 10.381], [0.005, 5.479, 10.4], [-0.134, 1.794, 11.664], [-3.213, 1.994, 11.718], [-1.46, 4.533, 11.765], [-3.266, -1.679, 12.812], [-1.702, 0.954, 12.849], [-0.052, 3.806, 13.392], [-2.364, 2.458, 14.867], [-2.548, -0.334, 14.89], [-0.055, 0.962, 15.453], [-1.574, 3.83, 16.95], [-3.212, 1.076, 16.965], [-0.003, 1.046, 18.385], [-2.4, -0.328, 19.081], [-2.399, 2.429, 19.086], [-0.008, 3.806, 19.738], [-1.602, 1.065, 21.249], [-3.227, -1.713, 21.212]]}, "structure_relaxed_in_r2scan": {"lattice_angstrom": [[0.0, 5.523, 0.0], [-4.783, -2.761, 0.0], [-0.968, 1.579, 38.361]], "species": ["Hf", "Ni", "Ni", "Hf", "N", "Hf", "Hf", "N", "N", "Hf", "Ga", "Ga", "N", "N", "N", "Ga", "Ga", "Ga", "N", "N", "N", "Ga", "Ga", "Ga", "N", "N", "N", "Ga", "Ga", "Ga", "N", "N", "N", "Ga", "Ga", "Ga", "N", "N", "N", "Ga", "Ga", "Ga", "N", "N", "N", "Ga", "Ga", "Ga", "Ga", "Ga", "Ga", "N", "N", "N", "Hf", "Hf", "N", "N", "N", "Hf", "Hf", "Hf", "Ni", "Ni", "Hf", "Hf", "Hf", "Hf", "Ni", "Ni", "Hf", "Hf", "Hf"], "cartesian_positions_angstrom": [[0.593, 2.367, -15.225], [-2.067, 3.748, -15.726], [-1.869, 0.779, -16.015], [-0.766, 5.136, -13.86], [-3.817, 1.219, -13.658], [-2.258, 2.533, -13.467], [-3.819, -0.192, -12.124], [-0.396, 1.58, -13.336], [-1.981, 4.315, -12.262], [-1.26, 4.398, -10.267], [-3.081, 1.534, -10.069], [-5.121, -1.19, -9.965], [-1.655, -1.051, -8.178], [-3.265, 1.712, -8.092], [-4.871, -1.044, -8.012], [-1.677, 2.648, -7.439], [-0.061, -0.122, -7.444], [-3.249, -0.132, -7.48], [-3.218, -0.072, -5.516], [-0.04, -0.077, -5.499], [-1.64, 2.702, -5.495], [-0.033, 1.78, -4.874], [-1.632, -0.981, -4.857], [-3.224, 1.772, -4.863], [0.0, 1.841, -2.917], [-1.594, -0.92, -2.917], [-3.188, 1.841, -2.917], [-3.188, 0.0, -2.277], [0.0, 0.0, -2.277], [-1.594, 2.761, -2.277], [-3.188, 0.0, -0.32], [0.0, 0.0, -0.32], [-1.594, 2.761, -0.32], [0.0, 1.841, 0.32], [-1.594, -0.92, 0.32], [-3.188, 1.841, 0.32], [0.0, 1.841, 2.277], [-1.594, -0.92, 2.277], [-3.188, 1.841, 2.277], [-3.188, 0.0, 2.917], [0.0, 0.0, 2.917], [-1.594, 2.761, 2.917], [-3.207, -0.0, 4.846], [-0.018, 0.001, 4.873], [-1.613, 2.761, 4.873], [-0.009, 1.849, 5.543], [-1.625, -0.914, 5.538], [-3.21, 1.827, 5.541], [-1.74, -0.87, 8.022], [-3.228, 1.756, 8.028], [-4.757, -0.887, 8.033], [-1.544, 0.986, 9.012], [-0.174, 3.751, 9.024], [-3.251, 3.554, 9.004], [-1.626, 2.784, 10.404], [-0.067, 5.486, 10.39], [-0.24, 1.747, 11.616], [-3.249, 2.067, 11.667], [-1.512, 4.532, 11.801], [-3.388, -1.645, 12.814], [-1.815, 0.984, 12.882], [-0.178, 3.886, 13.536], [-2.506, 2.49, 14.854], [-2.686, -0.284, 14.913], [-0.133, 1.027, 15.532], [-1.482, 3.903, 16.736], [-3.206, 1.226, 16.942], [0.621, 1.268, 18.373], [-1.576, -0.01, 18.777], [-1.638, 2.437, 18.841], [0.976, 3.978, 20.121], [-0.51, 1.242, 21.311], [-2.18, -1.488, 20.655]]}}, {"contact_face": "(100)", "contact_strains_percent": [5.5, 0.0], "area_angstrom2": 35.2, "formula": "Ga32Hf22N36Ni8", "electron_barrier_eV": -0.38, "hole_barrier_eV": 3.54, "interface_energy_J_per_m2": -1.91, "rough_electron_barrier_at_the_opposite_face_eV": 0.96, "depth_of_the_deepest_atom_whose_bonding_differs_from_the_bulks_angstrom": 5.5, "k_mesh": [6, 4, 1], "largest_force_eV_per_angstrom": 0.06, "relaxation_settled": true, "thickest_mixed_layer_angstrom": 1.6, "contact_atoms": 30, "contact_atoms_over_3.6_angstrom_from_the_semiconductors": 14, "structure_from_the_learned_potential": {"lattice_angstrom": [[0.0, 5.523, 0.0], [-6.377, 0.0, 0.0], [0.037, -2.157, 39.106]], "species": ["Hf", "Hf", "Ni", "Ni", "Hf", "Hf", "N", "N", "N", "N", "Hf", "Hf", "Ga", "Ga", "Ga", "Ga", "N", "N", "N", "N", "Ga", "Ga", "Ga", "Ga", "N", "N", "N", "N", "Ga", "Ga", "Ga", "Ga", "N", "N", "N", "N", "Ga", "Ga", "Ga", "Ga", "N", "N", "N", "N", "Ga", "Ga", "Ga", "Ga", "N", "N", "N", "N", "Ga", "Ga", "Ga", "Ga", "N", "N", "N", "N", "Ga", "Ga", "Ga", "Ga", "Ga", "Ga", "N", "N", "N", "Ga", "Ga", "N", "Hf", "Hf", "N", "N", "N", "N", "Hf", "Hf", "Hf", "Hf", "Ni", "Ni", "Hf", "Hf", "Hf", "Hf", "Ni", "Ni", "Hf", "Hf", "Hf", "Hf", "Ni", "Ni", "Hf", "Hf"], "cartesian_positions_angstrom": [[-6.138, 0.672, -15.854], [-1.833, 3.432, -15.85], [-4.122, 2.189, -15.071], [-3.849, 4.949, -15.072], [-2.058, 0.989, -13.77], [-5.911, 3.752, -13.768], [-1.446, 3.023, -13.637], [-0.146, 0.264, -13.638], [-4.332, 2.436, -13.165], [-3.635, 5.196, -13.165], [-2.89, 3.586, -12.258], [-5.078, 0.824, -12.258], [-0.11, 1.84, -10.056], [-1.475, 4.605, -10.057], [-4.724, 4.608, -10.035], [-3.232, 1.848, -10.036], [-0.018, 1.846, -8.102], [-1.572, 4.608, -8.102], [-4.771, 4.597, -8.092], [-3.195, 1.836, -8.092], [-3.172, 5.518, -7.458], [-4.794, 2.757, -7.458], [-6.364, 0.005, -7.454], [-1.602, 2.767, -7.454], [-3.184, -0.001, -5.512], [-4.784, 2.76, -5.512], [0.005, 0.002, -5.51], [-1.596, 2.763, -5.51], [-4.778, 4.602, -4.866], [-0.001, 1.843, -4.864], [-1.59, 4.604, -4.864], [-3.189, 1.84, -4.866], [-4.783, 4.602, -2.917], [0.0, 1.841, -2.917], [-1.594, 4.602, -2.917], [-3.188, 1.841, -2.917], [-3.188, 0.0, -2.277], [-4.783, 2.761, -2.277], [0.0, 0.0, -2.277], [-1.594, 2.761, -2.277], [-3.188, 0.0, -0.32], [-4.783, 2.761, -0.32], [0.0, 0.0, -0.32], [-1.594, 2.761, -0.32], [-4.783, 4.602, 0.32], [0.0, 1.841, 0.32], [-1.594, 4.602, 0.32], [-3.188, 1.841, 0.32], [-4.783, 4.602, 2.277], [0.0, 1.841, 2.277], [-1.594, 4.602, 2.277], [-3.188, 1.841, 2.277], [-3.188, 0.0, 2.917], [-4.783, 2.761, 2.917], [0.0, 0.0, 2.917], [-1.594, 2.761, 2.917], [-3.173, -0.026, 4.86], [-4.768, 2.753, 4.923], [-0.041, -0.014, 4.92], [-1.598, 2.799, 4.932], [-4.769, 4.629, 5.505], [-0.011, 1.84, 5.232], [-1.64, 4.616, 5.773], [-3.165, 1.803, 5.555], [-4.944, 4.792, 7.87], [-2.742, 1.174, 7.858], [-4.297, 0.655, 9.141], [0.39, 3.749, 9.093], [-1.383, 0.979, 9.274], [-1.427, -1.03, 8.773], [0.37, 1.816, 9.634], [-2.638, 3.743, 10.171], [-4.646, -1.102, 10.696], [-2.871, 1.692, 10.672], [0.125, -0.56, 12.106], [-3.544, 0.16, 12.162], [-4.184, 2.889, 12.314], [-1.474, 2.166, 12.271], [0.471, 1.515, 12.478], [-1.827, -1.283, 12.272], [1.483, -1.169, 13.709], [-2.919, 1.568, 13.72], [-0.686, 2.831, 14.762], [-0.821, -0.007, 14.811], [1.337, 1.328, 15.855], [-2.856, -1.396, 15.9], [0.311, -1.439, 16.816], [-1.832, 1.362, 16.831], [-3.945, -0.039, 17.933], [-3.948, 2.713, 17.928], [-1.817, -1.44, 18.98], [0.31, 1.323, 18.969], [-2.834, 1.325, 19.966], [1.328, -1.441, 19.962], [-0.76, 2.714, 21.085], [-0.75, -0.047, 21.083], [1.291, 1.355, 22.118], [-2.808, -1.404, 22.122]]}, "structure_relaxed_in_r2scan": {"lattice_angstrom": [[0.0, 5.523, 0.0], [-6.377, 0.0, 0.0], [0.026, -2.2, 39.049]], "species": ["Hf", "Hf", "Ni", "Ni", "Hf", "Hf", "N", "N", "N", "N", "Hf", "Hf", "Ga", "Ga", "Ga", "Ga", "N", "N", "N", "N", "Ga", "Ga", "Ga", "Ga", "N", "N", "N", "N", "Ga", "Ga", "Ga", "Ga", "N", "N", "N", "N", "Ga", "Ga", "Ga", "Ga", "N", "N", "N", "N", "Ga", "Ga", "Ga", "Ga", "N", "N", "N", "N", "Ga", "Ga", "Ga", "Ga", "N", "N", "N", "N", "Ga", "Ga", "Ga", "Ga", "Ga", "Ga", "N", "N", "N", "Ga", "Ga", "N", "Hf", "Hf", "N", "N", "N", "N", "Hf", "Hf", "Hf", "Hf", "Ni", "Ni", "Hf", "Hf", "Hf", "Hf", "Ni", "Ni", "Hf", "Hf", "Hf", "Hf", "Ni", "Ni", "Hf", "Hf"], "cartesian_positions_angstrom": [[-6.078, 0.736, -15.875], [-1.893, 3.494, -15.881], [-4.065, 2.219, -15.059], [-3.907, 4.979, -15.057], [-2.0, 0.984, -13.805], [-5.973, 3.745, -13.804], [-1.504, 3.035, -13.626], [-0.092, 0.274, -13.625], [-4.432, 2.489, -13.152], [-3.54, 5.251, -13.15], [-2.957, 3.566, -12.228], [-5.015, 0.805, -12.228], [-0.032, 1.886, -10.052], [-1.557, 4.64, -10.053], [-4.692, 4.535, -10.062], [-3.277, 1.775, -10.062], [-0.013, 1.842, -8.086], [-1.578, 4.604, -8.086], [-4.772, 4.591, -8.095], [-3.197, 1.83, -8.095], [-3.18, 5.517, -7.465], [-4.788, 2.756, -7.464], [-6.363, -0.002, -7.468], [-1.605, 2.759, -7.468], [-3.186, -0.003, -5.504], [-4.784, 2.758, -5.504], [0.005, -0.001, -5.505], [-1.598, 2.76, -5.505], [-4.78, 4.601, -4.875], [-0.002, 1.84, -4.876], [-1.591, 4.601, -4.877], [-3.19, 1.839, -4.875], [-4.783, 4.602, -2.917], [0.0, 1.841, -2.917], [-1.594, 4.602, -2.917], [-3.188, 1.841, -2.917], [-3.188, 0.0, -2.277], [-4.783, 2.761, -2.277], [0.0, 0.0, -2.277], [-1.594, 2.761, -2.277], [-3.188, 0.0, -0.32], [-4.783, 2.761, -0.32], [0.0, 0.0, -0.32], [-1.594, 2.761, -0.32], [-4.783, 4.602, 0.32], [0.0, 1.841, 0.32], [-1.594, 4.602, 0.32], [-3.188, 1.841, 0.32], [-4.783, 4.602, 2.277], [0.0, 1.841, 2.277], [-1.594, 4.602, 2.277], [-3.188, 1.841, 2.277], [-3.188, 0.0, 2.917], [-4.783, 2.761, 2.917], [0.0, 0.0, 2.917], [-1.594, 2.761, 2.917], [-3.168, -0.018, 4.846], [-4.753, 2.754, 4.905], [-0.025, -0.013, 4.89], [-1.591, 2.797, 4.906], [-4.757, 4.628, 5.528], [-0.0, 1.842, 5.258], [-1.624, 4.62, 5.778], [-3.149, 1.804, 5.573], [-4.962, 4.792, 7.894], [-2.783, 1.184, 7.892], [-4.308, 0.66, 9.116], [0.372, 3.76, 9.114], [-1.418, 0.959, 9.284], [-1.428, -1.023, 8.806], [0.345, 1.819, 9.648], [-2.674, 3.73, 10.121], [-4.651, -1.094, 10.745], [-2.907, 1.711, 10.717], [0.098, -0.556, 12.148], [-3.579, 0.169, 12.141], [-4.158, 2.896, 12.283], [-1.468, 2.19, 12.289], [0.474, 1.498, 12.476], [-1.847, -1.279, 12.248], [1.503, -1.184, 13.753], [-2.943, 1.56, 13.744], [-0.679, 2.794, 14.7], [-0.829, 0.009, 14.748], [1.283, 1.342, 15.819], [-2.778, -1.36, 15.859], [0.308, -1.441, 16.796], [-1.822, 1.376, 16.824], [-3.947, -0.018, 17.886], [-3.956, 2.74, 17.876], [-1.833, -1.402, 18.926], [0.306, 1.351, 18.936], [-2.839, 1.362, 19.92], [1.305, -1.411, 19.918], [-0.767, 2.733, 21.042], [-0.768, -0.036, 21.046], [1.294, 1.36, 22.065], [-2.835, -1.407, 22.065]]}}], "notes_on_the_results": {"notes": ["in cells 1 and 2 one or more of the contact's atoms have at least four N neighbours, as in their nitride, which the mixed layer's thickness can miss; the barrier is that of this reacted interface", "in cells 1 and 2 the two interfaces together hold much more N than the semiconductor's formula gives, as the search could add and remove atoms; a real contact with less N to draw on could have another barrier", "the relaxation of cell 1 stopped before it had settled, so those values aren't a fully relaxed interface's", "at electron barriers under 0.29 eV the Fermi level is inside r²SCAN's own conduction band, whose electrons may hold the barrier up", "in all of its cells the two crystals have mixed, so the interface isn't abrupt: the barrier there is that of the mixed layer found, and not of the contact's own crystal and face, and the interface energy includes the heat of that reaction, as far as this thin cell and short search let it go", "the search could add or remove atoms at the chemical potentials given, as if from a reservoir, and the interface energy includes what that gained; had the two crystals been their only source, with pure elements left over, the same cells would give −1.54 J/m², or less if those elements reacted in turn"]}, "run_times": ["structure search with the learned potential PET-MAD, 3 runs (73 to 165 atoms): 484 to 756 s each on 16 vCPUs (AMD EPYC).", "r²SCAN relaxation in our DFT code, 2 runs (73 to 98 atoms): 90 to 697 s each on 16 vCPUs (AMD EPYC).", "r²SCAN single point in our DFT code (73 atoms): 217 s on 16 vCPUs (AMD EPYC).", "r²SCAN single point in our DFT code (98 atoms): 170 s on 16 vCPUs (AMD EPYC)."]}